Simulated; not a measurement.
{"formula": "Nb3Au", "space_group": "P4/mmm", "property": "Bader charges", "method": {"name": "r²SCAN, with Bader's analysis of the density", "program": "our DFT code", "known_error": "In our tests on over 100 crystals, our DFT code's and VASP's mean charges of an element differed by 0.01 e in the median, and by about 0.3 e at most, in perchlorates, where our DFT code's match a calculation with all the electrons."}, "notes": ["Sites are numbered by element in the order of the structure's list, and are given only where an element's atoms differ by 0.05 e or more.", "A Bader charge is not an oxidation state: in a salt it's usually smaller, and in an alloy it also counts how the atoms share the space.", "Our own script averages the atoms' charges, and gives any maximum of the density on a bond between two like atoms of a non-metal or metalloid to those atoms.", "Electrons between the atoms, as in an electride, count as an atom's unless the density has a maximum there.", "The values leave out spin–orbit coupling."], "values": {"mean_charges_e": {"Nb": 0.45, "Au": -1.34}, "charges_of_unlike_sites_e": {"Nb1": 0.15, "Nb2": 0.6}, "mean_basin_volumes_Å3": {"Nb": 16.3, "Au": 22.3}}, "structure": {"cell": {"a": 3.38, "c": 6.242}, "sites": [["Nb", "1a", 0, 0, 0], ["Nb", "2h", 0.5, 0.5, 0.2383], ["Au", "1b", 0, 0, 0.5]], "relaxed_in": "r²SCAN", "starting_structure": "a calculated one from the Alexandria database"}, "ground_state": {"method": "r²SCAN", "program": "our DFT code", "energy_above_hull_meV_per_atom": 45, "magnetic_order": "none"}, "notes_on_the_results": {"notes": ["The remaining notes are on the crystal's structure and ground state.", "Another structure of this formula, a measured one (COD 1510254) in space group Pm-3n, lies 39 meV per atom below the crystal."]}, "run_times": {"this_property": ["Our DFT code, r²SCAN single point with Bader charges (4 atoms, 3,072 k-points): 17 s on 4 vCPUs (Intel Xeon)."]}}